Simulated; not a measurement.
{"formula": "CrCoRh4Ga2", "space_group": "P4/mmm", "property": "magnetocrystalline anisotropy and orbital moments", "method": {"name": "r²SCAN with spin–orbit coupling, in the projected form, by second variation, summed by tetrahedra", "program": "dft", "known_error": "On 20 ferromagnetic metals in our tests, given their measured structures and orders, it had the measured easy direction for 16 and the anisotropy constant within a factor of two for 10, but another order can reverse its sign. r²SCAN has no unique form for spins that can tilt. On 60 random magnets with small cells, in the DFT code but with smearing, older PAW data and coarser k-meshes, the spin–orbit part in its multicollinear form, which we trust less, differed from the projected form's by a median of 21%, and had the other sign for 6. In the projected form, second variation came within 10% of self-consistent runs for 56 of the 58 of those that had both."}, "notes": ["The anisotropy is for 0 K, and includes the dipolar energy. We haven't tested the orbital moments against measurements.", "An element's sites are numbered as they come in the structure.", "The remaining notes are on the crystal's structure and ground state.", "r²SCAN puts the magnetic metals Cr, Fe and Co too low in energy beside many of their compounds, so one that has been made can seem unstable, most of all where that element is among its competing phases.", "r²SCAN can give a metal moments that are too large, or that the real one lacks, and can choose the wrong order."], "structure": {"cell": {"a": 4.212, "c": 5.997}, "sites": [["Cr", "1a", 0, 0, 0], ["Co", "1d", 0.5, 0.5, 0.5], ["Rh", "4i", 0, 0.5, 0.2492], ["Ga", "1b", 0, 0, 0.5], ["Ga", "1c", 0.5, 0.5, 0]], "relaxed_in": "r²SCAN", "starting_structure": "a calculated one from the Open Quantum Materials Database"}, "values": {"anisotropy_constant_MJ_per_m3": -0.74, "anisotropy_energy_meV_per_magnetic_atom": -0.25, "easy_plane_at_right_angles_to": "c", "direction_is_clear_of_the_k_point_error": true, "field_that_turns_it_out_of_the_plane_T": 3.3, "spin_magnetisation_T": 0.56, "orbital_moments_μB": {"spins along c": {"Cr": 0.003, "Co": 0.102}, "spins along a": {"Cr": 0.006, "Co": 0.101}}}, "ground_state": {"method": "r²SCAN", "program": "dft", "energy_above_hull_meV_per_atom": 10, "magnetic_order": "ferromagnetic"}, "notes_on_the_results": {"notes": ["Spin–orbit coupling is added to the collinear state by second variation. In r²SCAN the spin moments within atomic spheres are Cr 2.44, Co 2.07, Rh 0.20, Ga1 −0.03 μB. The magnetic atoms are taken to be those of Cr and Co.", "The spins lie in the plane at right angles to c. Along c they cost 0.247 meV per magnetic atom more, so K = −0.74 MJ/m³, to within about 0.04 from the k-points and how they are summed.", "In meV per magnetic atom, the energy along a less that along c is made of −0.221 from spin–orbit coupling in second variation with smearing, −0.025 from removing the smearing and −0.001 from the dipolar fields between the atoms (without a sample's shape). Half the change in each element's spin–orbit energy is Cr +0.017, Co −0.007, Rh −0.212, Ga −0.001. That splits what two elements cause together equally between them, and would add up to the first part if second order were exact.", "Orbital moments are means over a site's atoms, projected on orthogonalised (Löwdin) atomic orbitals, in second variation, and positive where parallel to the atom's spin.", "As a magnet it has no easy axis, and so no magnetic hardness.", "The dipolar part is summed over the spin density of the run without spin–orbit coupling. It leaves out each atom's field on itself, taking an atom to be all the points that lie nearest to it.", "In its projected form, r²SCAN sees the spin density only along the direction that is being tested, so a tilt of the spins away from that direction has no exchange field.", "The finest k-mesh has 4,536 points. The directions' energies are summed on it by tetrahedra, which have no smearing but converge more slowly with the k-mesh. The density, the spin and orbital moments and the elements' shares have a Gaussian smearing of 0.1 eV. The PAW data and the cutoff, of 561 eV, are the defaults of the DFT code."]}, "run_times": {"this_property": ["r²SCAN single point (8 atoms, 567 k-points, spin-polarised): 67 s on 4 vCPUs (Intel Xeon).", "NumPy and SciPy, dipolar sum over the spin density: 8 s on 4 vCPUs (Intel Xeon).", "r²SCAN single point with force-theorem magnetic anisotropy, continued from the converged state (8 atoms, 567 k-points, 4,536-point k-mesh for the non-self-consistent bands, spin-polarised): 12 min on 4 vCPUs (Intel Xeon).", "Together these used 53 vCPU-minutes."]}}